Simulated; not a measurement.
{"formula": "Ba5Er2Al2ZrO13", "space_group": "P6_3/mmc", "property": "band gap under pressure", "method": {"name": "r²SCAN, from cells of slightly less and more volume with the shape and atoms relaxed, at 0 K", "program": "our DFT code", "known_error": "In our tests of r²SCAN on nine mostly stiff crystals without moments, the gap's dE/d ln V was on average 1.0 eV from the measured one and its dE/dP 7 meV per GPa, though a soft crystal's error per GPa can be many times that; none of those tests used our PAW files with 4f in the core."}, "notes": ["With 4f held in the core, the band edges are those of the other electrons, and the real crystal may have a 4f level between them.", "The remaining notes are on the crystal's structure and ground state.", "Er is calculated as trivalent, with its 4f electrons held in the core, so their moment and levels are left out. Its PAW file is pslibrary's, regenerated with an added f projector that was set by agreement with VASP.", "The gap in r²SCAN is usually too narrow, but the 4f levels that are left out, above all Pr's and Tb's, can really lie inside a wide gap, and make the real one narrower still."], "caution": "Some of these results are doubtful; see the notes after them.", "values": {"gap_slope_with_pressure_meV_per_GPa": 8.8, "gap_slope_with_log_volume_eV": -1.0, "least_direct_gap_slope_with_log_volume_eV": -1.0, "hydrostatic_bulk_modulus_GPa": 114}, "structure": {"cell": {"a": 5.951, "c": 24.916}, "sites": [["Ba", "2c", "1/3", "2/3", 0.25], ["Ba", "4e", 0, 0, 0.1374], ["Ba", "4f", "1/3", "2/3", 0.5417], ["Er", "4f", "1/3", "2/3", 0.1037], ["Al", "4f", "1/3", "2/3", 0.6808], ["Zr", "2a", 0, 0, 0], ["O", "2d", "1/3", "2/3", 0.75], ["O", "12k", 0.1627, 0.3254, 0.0503], ["O", "12k", 0.4949, 0.9898, 0.658]], "relaxed_in": "r²SCAN", "starting_structure": "a measured one from the Crystallography Open Database"}, "ground_state": {"method": "r²SCAN", "program": "our DFT code", "energy_above_hull_meV_per_atom": 10, "band_gap_eV": 2.95, "magnetic_order_without_4f_moments": "none"}, "notes_on_the_results": {"notes": ["With 2% less and more volume (steps of 0.02 in ln V), and the shape and atoms relaxed, the pressure changes by +2.38 and −2.19 GPa, which is a bulk modulus of 114 GPa. Each 1% of volume changes a by 0.35% and c by 0.30%.", "The r²SCAN gap changes by +21 meV when squeezed and by −19 meV when stretched, so dE/d ln V is −1.00 eV and dE/dP is 8.8 meV per GPa.", "The gap stays direct, so the least direct gap has nearly the same slope.", "A small strain leads to a lower energy, so the structure may be unstable, and these results are for it with its symmetry kept."]}, "run_times": {"this_property": ["Our DFT code, r²SCAN relaxation in a fixed cell, 5 runs (46 atoms, 98 k-points): from 25 s (2 steps) to 46 s (5 steps) on 16 vCPUs (AMD EPYC), summing to 2.9 min.", "Our DFT code, r²SCAN single point with band energies, 3 runs (46 atoms, 16 k-points, bands at 20 k-points): 16 to 21 s each on 16 vCPUs (AMD EPYC), summing to 53 s.", "Together these used 60 vCPU-minutes."]}}